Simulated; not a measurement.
{"reaction": "GeCl2(NMe2)2 → GeCl2(NMe2) + NMe2", "what": "Loss of NMe2 from dichlorobis(dimethylamino)germane as a radical, in the gas", "ligands": {"NMe2": "dimethylamido"}, "about": "Each species is calculated as one uncharged molecule in vacuum, in its lowest form found, whatever its form in a real solid, liquid or vapour. Molecules are chosen to fill series, and some have never been made.", "series": ["Loss of NMe2 from MCl2(NMe2)2 as a radical, in the gas", "Loss of X from GeCl2X2 as a radical, in the gas", "Loss of NMe2 from Ge(NMe2)2Z2 as a radical, in the gas", "Loss of NMe2 from Ge(NMe2)ₙCl₄₋ₙ as a radical, in the gas"], "method": {"program": "The DFT code, in Gaussian basis sets, with all electrons and scalar relativity (X2C).", "structures": "Shapes, conformers and spins were searched with the learned potential OrbMol-v2. The lowest few of each spin were then relaxed in PBE0-D3(BJ), which also gave the harmonic vibrations. That used x2c-TZVPPall on C and H, and the energies' basis on other atoms.", "energies": "Single points on those structures, each with a search for lower electronic states, in x2c-TZVPPall (quadruple zeta from K on) with added diffuse functions, and with no counterpoise correction. Open shells are unrestricted, and so is a singlet where that lowers it. Each species has the spin that is lowest in ωB97M-V, which is the main method. ωB97M(2) is a double hybrid.", "CCSD(T)": "On restricted Hartree–Fock orbitals, in x2c-TZVPPall, plus MP2's change on going to x2c-QZVPPall with added diffuse functions. Hf to Hg instead have cc-pwCVTZ-PP and cc-pwCVQZ-PP, with core potentials. The valence is correlated, with any shells just under it, and the rest is frozen. It isn't extrapolated to a complete basis.", "thermal_terms": "An ideal gas at 1 bar, of rigid rotors with PBE0-D3(BJ)'s unscaled harmonic vibrations. The entropy of modes under about 100 cm⁻¹ is damped by Grimme's formula. Only one conformer counts, so entropies and free energies of floppy molecules are rough. All the methods share these terms, and the spin–orbit shift.", "charges_and_bond_orders": "Intrinsic charges and spin populations come from the DFT code's own form of intrinsic atomic orbitals, and bond orders are Wiberg–Mayer indices in similar orbitals.", "spin_orbit_coupling": "Only degenerate radicals' first-order lowering is counted, from their PBE0 orbitals, or for a free atom from the DFT code's built-in PBE atom."}, "check_against_measurements": "This reaction counts as unchecked, as the check had too few cases like it. On 36 measured main-group bond enthalpies (nearly all to H, halogens or alkyls, and none of them to Ga or In), ωB97M-V is off by a mean of 10 kJ/mol (3.1%), and passes the marks that were set beforehand.", "check_of_the_search": "Of 139 random reactions that were searched again, with 2.5 times the effort and other random starts, 0 of 263 species and 2 of 32 saddles came out over 4 kJ/mol lower. The largest fall in a barrier was 41 kJ/mol (13%). The reaction enthalpies moved by a mean of 0.1 kJ/mol (0.04%). That leaves out 1 whose repeat hadn't ended.", "products_less_reactants": {"enthalpy_at_298_K_kJ_per_mol": {"ωB97M-V": 293.4, "PBE0-D3(BJ)": 274.5, "r²SCAN-D4": 253.1, "ωB97M(2)": 308.5, "CCSD(T)": 310.8}, "agreement": "The 5 values agree on its sign. They span 58 kJ/mol, or 20% of ωB97M-V's.", "its_parts_kJ_per_mol": {"ωB97M-V electronic energy": 307.8, "spin–orbit shift": 0.0, "PBE0-D3(BJ) zero-point energy": -17.2, "heating to 298 K": 2.7}, "PBE0-D3(BJ)_entropy_at_298_K_J_per_mol_K": 203, "ωB97M-V_Gibbs_energy_at_1_bar_kJ_per_mol": {"298 K": 233, "500 K": 191, "700 K": 149}, "D3(BJ)_dispersion's_part_of_PBE0's_value_kJ_per_mol": 17.9}, "the_broken_bond_in_PBE0-D3(BJ)": {"ligand": "NMe2", "distances_Å": {"Ge–N": 1.802}, "bond_order": 0.89, "relaxed_force_constant_N_per_m": 349, "ligand's_intrinsic_charge_e": -0.26, "ligand's_Bader_charge_e": -0.47, "electronic_energy_to_part_the_unrelaxed_fragments_kJ_per_mol": 318, "their_relaxation_afterwards_kJ_per_mol": {"the rest": -28, "the ligand": -3}}, "ceilings_on_the_rate": {"method": "A rough ceiling, as no path was searched: the equilibrium constant, times the rate at which the two products would rejoin if every collision of hard spheres 5 Å across did so, and at most kT/h. A barrier to rejoining, a change of spin or the need to line up makes the real rate lower, perhaps by powers of ten. It's the forward rate alone, in the high-pressure limit, so a small molecule at a reactor's pressure can be far slower, and a surface far faster. The rates aren't checked against measurements, and an error of 10 kJ/mol changes one 8-fold at 300 °C. The methods share their entropies, whose error can be tenfold too, and isn't in the spread.", "200 °C": {"log10_of_the_rate_per_s": {"ωB97M-V": -11.9, "PBE0-D3(BJ)": -9.8, "r²SCAN-D4": -7.4, "ωB97M(2)": -13.5, "CCSD(T)": -13.8}, "spread_across_methods_in_powers_of_ten": 6.4, "in_ωB97M-V": {"set_by": "the products' parting", "ΔH_kJ_per_mol": 292, "log10_of_the_prefactor_of_exp(−ΔH/RT)_per_s": 20.4}}, "300 °C": {"log10_of_the_rate_per_s": {"ωB97M-V": -6.2, "PBE0-D3(BJ)": -4.5, "r²SCAN-D4": -2.6, "ωB97M(2)": -7.6, "CCSD(T)": -7.8}, "spread_across_methods_in_powers_of_ten": 5.3, "in_ωB97M-V": {"set_by": "the products' parting", "ΔH_kJ_per_mol": 291, "log10_of_the_prefactor_of_exp(−ΔH/RT)_per_s": 20.3}}, "400 °C": {"log10_of_the_rate_per_s": {"ωB97M-V": -2.3, "PBE0-D3(BJ)": -0.8, "r²SCAN-D4": 0.8, "ωB97M(2)": -3.5, "CCSD(T)": -3.6}, "spread_across_methods_in_powers_of_ten": 4.5, "in_ωB97M-V": {"set_by": "the products' parting", "ΔH_kJ_per_mol": 290, "log10_of_the_prefactor_of_exp(−ΔH/RT)_per_s": 20.2}}}, "species": [{"species": "GeCl2(NMe2)2", "name": "dichlorobis(dimethylamino)germane", "formula": "C4H12Cl2GeN2", "spin": "singlet", "starts_relaxed": {"by the learned potential": 32, "by DFT, until clearly higher": 1}, "in_PBE0-D3(BJ)": {"bonds_to_the_centre": [{"ligand": "Cl", "count": 2, "distances_Å": {"Ge–Cl": 2.156}, "bond_order": 0.82, "relaxed_force_constant_N_per_m": 227, "ligand's_intrinsic_charge_e": -0.33}, {"ligand": "NMe2", "count": 2, "distances_Å": {"Ge–N": 1.802}, "bond_order": 0.89, "relaxed_force_constant_N_per_m": 349, "ligand's_intrinsic_charge_e": -0.26}], "angles_degrees": {"Cl–Ge–Cl": [106], "Cl–Ge–N": [108, 113], "N–Ge–N": [109]}, "centre's_charge_e": {"intrinsic": 1.17, "Bader": 2.07}, "dipole_moment_D": 2.53, "highest_filled_level_eV": -6.81, "orbital_gap_eV": 6.16, "zero_point_energy_kJ_per_mol": 441.3, "entropy_at_298_K_J_per_mol_K": 479, "strongest_harmonic_infrared_bands_[cm⁻¹,km/mol]": [[414, 97], [993, 209], [1226, 114], [2992, 284], [3058, 126]], "atoms_Å": "Ge 0.000 0.000 0.000; Cl -1.990 0.828 -0.003; Cl 1.333 1.649 -0.387; C 0.837 0.147 2.680; N 0.475 -0.723 1.581; C -0.297 -1.876 2.000; H -0.038 0.525 3.226; H 1.460 -0.408 3.388; H 1.415 0.997 2.319; H -0.556 -2.493 1.138; H -1.226 -1.598 2.517; H 0.302 -2.483 2.685; C -0.597 -1.054 -2.536; N 0.057 -1.282 -1.266; C 1.323 -1.977 -1.394; H 0.021 -0.467 -3.230; H -0.810 -2.017 -3.009; H -1.543 -0.534 -2.391; H 1.151 -2.965 -1.833; H 2.036 -1.442 -2.036; H 1.781 -2.117 -0.415"}}, {"species": "GeCl2(NMe2)", "name": "dichloro(dimethylamido)germanium", "formula": "C2H6Cl2GeN", "spin": "doublet", "⟨S²⟩_in_ωB97M-V": 0.759, "starts_relaxed": {"by the learned potential": 24, "by DFT, until clearly higher": 1}, "in_PBE0-D3(BJ)": {"bonds_to_the_centre": [{"ligand": "Cl", "count": 2, "distances_Å": {"Ge–Cl": 2.185}, "bond_order": 0.88, "relaxed_force_constant_N_per_m": 195, "ligand's_intrinsic_charge_e": -0.32}, {"ligand": "NMe2", "count": 1, "distances_Å": {"Ge–N": 1.859}, "bond_order": 0.99, "relaxed_force_constant_N_per_m": 204, "ligand's_intrinsic_charge_e": -0.08}], "angles_degrees": {"Cl–Ge–Cl": [107], "Cl–Ge–N": [104]}, "centre's_charge_e": {"intrinsic": 0.72, "Bader": 1.4}, "centre's_intrinsic_spin_population": 0.42, "dipole_moment_D": 4.1, "highest_filled_level_eV": -6.58, "orbital_gap_eV": 2.79, "zero_point_energy_kJ_per_mol": 221.4, "entropy_at_298_K_J_per_mol_K": 403, "strongest_harmonic_infrared_bands_[cm⁻¹,km/mol]": [[369, 59], [395, 91], [1226, 30], [3007, 136], [3060, 33]], "atoms_Å": "Ge 0.000 0.000 0.000; Cl 2.165 -0.210 0.207; Cl -0.381 0.607 -2.063; C -0.193 -2.605 1.147; N -0.622 -1.751 0.066; C -1.949 -2.042 -0.420; H -0.135 -3.636 0.779; H 0.797 -2.314 1.494; H -0.891 -2.593 1.993; H -1.955 -3.052 -0.844; H -2.229 -1.343 -1.208; H -2.703 -2.011 0.376"}}, {"species": "NMe2", "name": "dimethylaminyl radical", "formula": "C2H6N", "smiles": "C[N]C", "spin": "doublet", "⟨S²⟩_in_ωB97M-V": 0.754}], "run_times": ["search over shapes, conformers and spins, with the learned potential OrbMol-v2, 3 runs (9 to 21 atoms): 11 to 220 s each on 4 vCPUs (AMD EPYC).", "PBE0-D3(BJ) relaxations and vibrations, in the DFT code (21 atoms): 356 s on 8 vCPUs (AMD EPYC).", "single points in four functionals, with PBE0's charges and bond orders, in the DFT code (21 atoms): 207 s on 8 vCPUs (AMD EPYC).", "PBE0-D3(BJ) relaxations and vibrations, in the DFT code, 2 runs (9 to 12 atoms): 16 to 241 s each on 4 vCPUs (AMD EPYC).", "single points in four functionals, with PBE0's charges and bond orders, in the DFT code, 2 runs (9 to 12 atoms): 31 to 111 s each on 4 vCPUs (AMD EPYC).", "CCSD(T) in a triple-zeta basis, and MP2 in a quadruple-zeta one, in the DFT code (21 atoms): 605 s on 32 vCPUs (AMD EPYC).", "CCSD(T) in a triple-zeta basis, and MP2 in a quadruple-zeta one, in the DFT code (12 atoms): 557 s on 16 vCPUs (AMD EPYC).", "CCSD(T) in a triple-zeta basis, and MP2 in a quadruple-zeta one, in the DFT code (9 atoms): 28 s on 8 vCPUs (AMD EPYC).", "PBE0-D3(BJ) single points of the two unrelaxed fragments, in the DFT code (12 atoms): 10 s on 8 vCPUs (AMD EPYC)."]}